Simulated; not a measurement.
{"formula": "Pb2HgSnBr8", "space_group": "P2/m", "property": "Bader charges", "method": {"name": "r²SCAN+rVV10, with Bader's analysis of the density", "program": "our DFT code", "known_error": "In our tests on over 100 crystals, our DFT code's and VASP's mean charges of an element differed by 0.01 e in the median, and by about 0.3 e at most, in perchlorates, where our DFT code's match a calculation with all the electrons."}, "notes": ["Sites are numbered by element in the order of the structure's list, and are given only where an element's atoms differ by 0.05 e or more.", "A Bader charge is not an oxidation state: in a salt it's usually smaller, and in an alloy it also counts how the atoms share the space.", "Our own script averages the atoms' charges, and gives any maximum of the density on a bond between two like atoms of a non-metal or metalloid to those atoms.", "The values leave out spin–orbit coupling."], "caution": "The crystal's structure or ground state is in some doubt; see the notes after the results.", "values": {"mean_charges_e": {"Pb": 1.21, "Hg": 0.81, "Sn": 1.22, "Br": -0.56}, "charges_of_unlike_sites_e": {"Br1": -0.55, "Br2": -0.61, "Br3": -0.53}, "mean_basin_volumes_Å3": {"Pb": 25.2, "Hg": 21.3, "Sn": 23.9, "Br": 38.5}}, "structure": {"cell": {"a": 6.669, "b": 8.703, "c": 7.036, "beta": 90.3}, "sites": [["Pb", "2i", 0, 0.243, 0], ["Hg", "1g", 0.5, 0, 0.5], ["Sn", "1h", 0.5, 0.5, 0.5], ["Br", "2m", 0.2698, 0, 0.8403], ["Br", "2n", 0.2566, 0.5, 0.8487], ["Br", "4o", 0.2554, 0.2366, 0.358]], "relaxed_in": "r²SCAN+rVV10", "starting_structure": "a calculated one from the Alexandria database"}, "ground_state": {"method": "r²SCAN+rVV10", "program": "our DFT code", "energy_above_hull_meV_per_atom": 60, "magnetic_order": "none"}, "notes_on_the_results": {"notes": ["The remaining notes are on the crystal's structure and ground state.", "The crystal's relaxation began in space group P-1 with 12 atoms in the primitive cell, and ended within 0.03 Å of the higher symmetry of space group P2/m.", "Spin–orbit coupling narrows the gap in r²SCAN+rVV10 little, if at all. In our tests on such compounds of Pb, Bi or Po, that gap was typically 20 to 30% narrower than HSE06's, which may itself be too wide."]}, "run_times": {"this_property": ["Our DFT code, r²SCAN+rVV10 single point with Bader charges (12 atoms, 96 k-points): 20 s on 16 vCPUs (Intel Xeon)."]}}